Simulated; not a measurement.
{"formula": "VFeRuGa", "space_group": "F-43m", "property": "Mössbauer parameters", "of": {"nucleus": "99Ru"}, "method": {"name": "r²SCAN", "program": "dft", "known_error": "In our tests its isomer shifts missed 11 measured ones by 0.06 mm/s on average, of a range of 1.9."}, "notes": ["The parameters are for atoms at rest. Velocities are for the γ ray of 89.4 keV. The coupling is eQVzz, for the excited level's tabulated quadrupole moment Q of +231 mb (Stone, IAEA, INDC(NDS)-0833, 2021).", "The hyperfine field rests on the calculated magnetic order, leaves out its orbital and dipolar parts, which can be as large, and isn't given as a value. In our tests on two oxides, with parallel spins, it was 0.9 and 2.9 times the measured one.", "The isomer shift is against Ru metal, from the density at the nucleus by a straight line that is fitted to the measured shifts of 11 sites. Four of those are complex ions, which we calculated in salts of our own choice. We haven't compared this nucleus's calculated couplings with measured ones.", "The gradients are those of the magnetic state, whose order, uneven filling of the orbitals or slight distortion can give a site a gradient or an asymmetry that the structure's symmetry forbids.", "The remaining notes are on the crystal's structure and ground state.", "r²SCAN puts the magnetic metals Cr, Fe and Co too low in energy beside many of their compounds, so one that has been made can seem unstable, most of all where that element is among its competing phases."], "caution": "The crystal's structure or ground state is in some doubt; see the notes after the results.", "values": {"sites": {"Ru": {"isomer_shift_mm_per_s": -0.19, "quadrupole_coupling_mm_per_s": -0.02, "Vzz_1e21_V_per_m2": -0.196, "asymmetry": 0, "Vzz_axis": "along ⟨111⟩ (along its bonds to Ga and V)", "contact_hyperfine_field_T": null}}}, "structure": {"cell": {"a": 5.853}, "sites": [["V", "4a", 0, 0, 0], ["Fe", "4c", 0.25, 0.25, 0.25], ["Ru", "4d", 0.75, 0.75, 0.75], ["Ga", "4b", 0.5, 0.5, 0.5]], "relaxed_in": "r²SCAN", "starting_structure": "a calculated one from the Open Quantum Materials Database"}, "ground_state": {"method": "r²SCAN", "program": "dft", "energy_above_hull_meV_per_atom": 57, "magnetic_order": "antiferromagnetic"}, "notes_on_the_results": {"notes": ["At Ru the calculation gives a contact hyperfine field of size 1.5 T.", "By Löwdin's projections, Ru's d orbitals hold 7.47 electrons, and dxy + dx²−y² − (dxz + dyz)/2 − dz² is −0.01, with z along the axis of Vzz. These counts move charge from anions to cations, so they compare only between sites with like neighbours, and to about 0.03 electron. A positive imbalance makes Vzz more positive, but uneven p orbitals, which aren't counted, often outweigh it.", "The structure's symmetry would allow no gradient at Ru, but the magnetic order, or a distortion too slight to be shown, breaks that symmetry.", "The remaining notes are on the crystal's structure and ground state.", "Only some starts reach its moments, and DFT often gives such a metal moments that the real one lacks, so this one's may not be real."]}, "run_times": {"this_property": ["r²SCAN single point with electric field gradients, 2 runs (8 atoms, spin-polarised): 75 s (2,048 k-points) and 2.1 min (4,000 k-points) on 16 vCPUs (AMD EPYC).", "r²SCAN single point (8 atoms, 2,048 k-points, spin-polarised): 1.7 min on 16 vCPUs (AMD EPYC).", "Together these used 81 vCPU-minutes."]}}